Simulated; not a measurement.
{"series": "Knocking Hf, kicked with any ligands of its own, off amorphous HfO₂ with 6.7 OH per nm², along the normal, after a modification (OH replaced by Br)", "what_changes": "the coverage, and with it the site", "about": "These values are gathered from the members' own records, and the series may have further members that aren't given here. A pair of members is compared in the methods that have both. The methods disagree on it if two put it in opposite orders, each by more than any stated margin, and it's otherwise too close to tell if one is within that margin. Signs are counted likewise. A percentage is null where the mean size is within the margin. Agreement between methods doesn't show that they're right.", "quantities": [{"quantity": "the least kick that takes it off, in eV", "methods_and_checks": ["Molecular dynamics in r²SCAN in VASP, on few k-points, with each threshold found to within 3%. Where surfaces are compared, each has one site, chosen for its few bonds to the host, and beside a foreign atom if any is. It needn't be the easiest site. A group's atoms all get the same velocity, and the threshold for a recoil of just one of them could be quite different. A sample was searched again in other functionals. Three thresholds in r²SCAN were checked against electron-beam damage. A threshold's largest part is the energy to free an atom, which was checked by 24 elements' cohesive energies, without zero-point or spin–orbit terms. In r²SCAN those are a mean of 0.36 eV (6%) off, and the differences between elements 0.51 eV (25%), of which 94% have the right sign. The three thresholds meet the marks that were set beforehand, and those differences miss theirs, of 20%. Neither check has a surface of this sort, so it's unchecked."], "members": [{"member": "none: Hf(OH) from atom 70, with 5 bonds to O", "note": "HfO(OH)₂ leaves. Its own record lists doubts.", "r²SCAN": 16.1}, {"member": "1 in the cell, or 0.8 per nm²: HfBr from atom 63, with 6 bonds to O", "note": "HfBr(OH)₃ leaves. Its own record lists doubts.", "r²SCAN": 9.42}, {"member": "2 in the cell, or 1.7 per nm²: HfBr from atom 63, with 5 bonds to O", "note": "HfBrO(OH)₂ leaves. Its own record lists doubts.", "r²SCAN": 16.2}, {"member": "4 in the cell, or 3.3 per nm²: Hf from atom 82, with 7 bonds to Br and O", "note": "HfBrO(OH) leaves. It probably has to squeeze past another atom. Its own record lists doubts.", "r²SCAN": 21.4}, {"member": "6 in the cell, or 5.0 per nm²: HfBr from atom 63, with 5 bonds to Br and O", "note": "The search was stopped unfinished, for want of computing time. A kick of 12.13 eV took the Hf off, as HfBr₂O(OH). One of 10.99 eV didn't. Its own record lists doubts."}, {"member": "8 in the cell, or 6.7 per nm²: HfBr₂ from atom 63, with 3 bonds to Br and O", "note": "HfBr₃O leaves. Its own record lists doubts.", "r²SCAN": 11.2}]}, {"quantity": "the frozen removal energy, in eV", "methods_and_checks": ["In VASP, on few k-points. The energy to take the kicked atoms far away with every atom frozen, theirs and the slab's, as single points on the r²SCAN structure. The slab and the free atoms are each neutral, and each the lowest that a few starting spins led to. The other methods start from r²SCAN's electronic states, and only rVV10 has long-range dispersion. Nothing relaxes, so it's more than a desorption energy. It can't be measured."], "members": [{"member": "none: Hf(OH) from atom 70, with 5 bonds to O", "note": "Its own record lists doubts.", "r²SCAN": 19.89, "r²SCAN+rVV10": 20.29, "PBEsol": 19.57, "RPBE": 17.47, "HSE06": 19.91}, {"member": "1 in the cell, or 0.8 per nm²: HfBr from atom 63, with 6 bonds to O", "note": "Its own record lists doubts.", "r²SCAN": 20.94, "r²SCAN+rVV10": 21.3, "PBEsol": 20.78, "RPBE": 18.43, "HSE06": 20.99}, {"member": "2 in the cell, or 1.7 per nm²: HfBr from atom 63, with 5 bonds to O", "note": "Its own record lists doubts.", "r²SCAN": 20.12, "r²SCAN+rVV10": 20.45, "PBEsol": 20.1, "RPBE": 18.0, "HSE06": 19.97}, {"member": "4 in the cell, or 3.3 per nm²: Hf from atom 82, with 7 bonds to Br and O", "note": "Its own record lists doubts.", "r²SCAN": 23.61, "r²SCAN+rVV10": 23.93, "PBEsol": 23.39, "RPBE": 21.04, "HSE06": 23.89}, {"member": "6 in the cell, or 5.0 per nm²: HfBr from atom 63, with 5 bonds to Br and O", "note": "Its own record lists doubts.", "r²SCAN": 18.23, "r²SCAN+rVV10": 18.55, "PBEsol": 17.98, "RPBE": 16.13, "HSE06": 18.32}, {"member": "8 in the cell, or 6.7 per nm²: HfBr₂ from atom 63, with 3 bonds to Br and O", "note": "Its own record lists doubts.", "r²SCAN": 11.63, "r²SCAN+rVV10": 12.07, "PBEsol": 11.66, "RPBE": 10.11, "HSE06": 11.54}], "agreement": {"margin": 0.1, "all methods": {"on_each_member's_sign": {"agree": 6, "disagree": 0}, "on_each_pair's_order": {"agree": 14, "disagree": 0, "too_close_to_tell": 1}}, "r²SCAN+rVV10 against r²SCAN": {"on_each_member's_sign": {"agree": 6, "disagree": 0}, "on_each_pair's_order": {"agree": 15, "disagree": 0}, "mean_difference": 0.362, "mean_absolute_difference_as_percent_of_the_mean_size": 1.9, "mean_absolute_difference_in_changes_between_members_as_percent_of_their_mean_size": 1.3}, "PBEsol against r²SCAN": {"on_each_member's_sign": {"agree": 6, "disagree": 0}, "on_each_pair's_order": {"agree": 15, "disagree": 0}, "mean_difference": -0.157, "mean_absolute_difference_as_percent_of_the_mean_size": 0.9, "mean_absolute_difference_in_changes_between_members_as_percent_of_their_mean_size": 3.7}, "RPBE against r²SCAN": {"on_each_member's_sign": {"agree": 6, "disagree": 0}, "on_each_pair's_order": {"agree": 15, "disagree": 0}, "mean_difference": -2.21, "mean_absolute_difference_as_percent_of_the_mean_size": 11.6, "mean_absolute_difference_in_changes_between_members_as_percent_of_their_mean_size": 9.9}, "HSE06 against r²SCAN": {"on_each_member's_sign": {"agree": 6, "disagree": 0}, "on_each_pair's_order": {"agree": 14, "disagree": 0, "too_close_to_tell": 1}, "mean_difference": 0.0333, "mean_absolute_difference_as_percent_of_the_mean_size": 0.6, "mean_absolute_difference_in_changes_between_members_as_percent_of_their_mean_size": 4.0}}}]}